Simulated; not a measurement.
{"formula": "ScO", "space_group": "Pmmn", "property": "relaxed structure and formation energy", "method": {"name": "r²SCAN", "program": "dft", "known_error": "On oxides and halides in our tests, it missed measured formation enthalpies by 0.07 eV per atom and volumes by 1% on average. Its competing phases and elements may have used any of our builds. Put on one zero, their energies agreed within 0.13 meV per atom in nine of ten, but about one magnetic run in fifty ended in another state."}, "notes": ["A learned potential took the relaxation's first steps, and DFT finished it. No distortion of lower symmetry was looked for, except any that an order of spins or orbitals brings, so the crystal may be unstable against one.", "The hull is built from a list of measured and predicted phases of these elements, in the same method. Most of those were relaxed by a learned potential and then loosely by DFT, which in a few left the potential's cell as it was.", "In our tests the cohesive energies of 22 transition metals missed by 0.4 eV per atom on average, and a compound carries its elements' errors in proportion.", "The states at the Fermi level are averaged over about 0.1 eV.", "A label such as Sc1 counts that element's sites, in the structure's order.", "The formation energy is relative to hcp Sc (ferromagnetic in r²SCAN, unlike the real metal; the moments lower that metal by about 40 meV per Sc atom) and O₂ molecules."], "values": {"formation_energy_eV_per_atom": -3.138, "energy_above_hull_meV_per_atom": 76, "cohesive_energy_eV_per_atom": 6.57, "band_gap_eV": 0.0, "states_at_fermi_level_per_eV_per_atom": 0.21, "unenhanced_sommerfeld_coefficient_mJ_per_K2_per_mol_of_atoms": 0.49, "density_g_per_cm3": 3.52, "volume_Å3_per_atom": 14.39, "magnetic_order": "none", "dimensions_of_bonding": 3, "is_polar": false, "nearest_neighbours_Å": {"Sc–O": 2.06}, "neighbours": {"Sc1": "4 O (2 at 2.06 and 2 at 2.09 Å) and 8 Sc (2 at 3.33, 4 at 3.35 and 2 at 3.45 Å) [ScO₄ tetrahedron, angles 88 to 114°]", "Sc2": "4 O (2 at 2.11, 1 at 2.12 and 1 at 2.13 Å) and 12 Sc at 3.19 to 3.65 Å", "O1": "4 Sc (2 at 2.06 and 2 at 2.12 Å)", "O2": "4 Sc (1 at 2.09, 2 at 2.11 and 1 at 2.13 Å)"}, "lowest_mixture_of_other_formulas": [{"formula": "Sc2O3", "space_group": "Ia-3", "share_of_atoms": 0.833, "formation_energy_eV_per_atom": -3.857, "structure_is_from": "the Materials Project"}, {"formula": "Sc", "share_of_atoms": 0.167}], "energy_above_that_mixture_meV_per_atom": 76}, "structure": {"origin_choice": 2, "cell": {"a": 3.446, "b": 10.207, "c": 4.911}, "sites": [["Sc", "2a", 0.25, 0.25, 0.1835], ["Sc", "4e", 0.25, 0.5732, 0.273], ["O", "2b", 0.25, 0.75, 0.0457], ["O", "4e", 0.25, 0.1079, 0.49]], "relaxed_in": "r²SCAN", "before_relaxation": {"source": "a calculated one from the Alexandria database", "space_group": "Pmmn", "origin_choice": 2, "cell": {"a": 3.476, "b": 10.279, "c": 4.934}, "sites": [["Sc", "2a", 0.25, 0.25, 0.1855], ["Sc", "4e", 0.25, 0.5736, 0.2735], ["O", "2b", 0.25, 0.75, 0.0441], ["O", "4e", 0.25, 0.1074, 0.4911]]}}, "notes_on_the_results": {"notes": ["Through its 4 O, Sc1 shares corners with 12 Sc (Sc–O–Sc 104 to 121°). Through its 4 O, Sc2 shares edges with 2 Sc, and corners with 8 Sc (Sc–O–Sc 104 to 121°).", "Another structure of this formula, one from the Materials Project in space group Fm-3m, lies 22 meV per atom above the crystal.", "No lower state came from starting with parallel spins.", "Its electrons could fill whole bands, but these overlap the next by at least 1.39 eV."]}, "run_times": {"relaxation_and_ground_state": ["The learned potential PET-MAD, first guess at the structure, which DFT may not use (12 atoms): 20 s on 4 vCPUs (AMD EPYC).", "r²SCAN single point, 3 runs (12 atoms): from 5 s (96 k-points, light settings) to 20 s (60 k-points, spin-polarised) on 4 vCPUs, summing to 33 s.", "r²SCAN single point, 2 runs (12 atoms): 7 s (96 k-points, spin-polarised, light settings) and 9 s (528 k-points) on 16 vCPUs.", "r²SCAN relaxation (12 atoms, 216 k-points, 6 steps): 12 s on 4 vCPUs (AMD EPYC 9R45).", "r²SCAN single point with band energies (12 atoms, 252 k-points, bands at 246 k-points): 3 s on one H100 GPU.", "Together these used 8.6 vCPU-minutes and 3 s of an H100."]}}